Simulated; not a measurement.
{"formula": "Ca6Mg2Ir", "space_group": "Fm-3m", "property": "Bader charges", "method": {"name": "r²SCAN, with Bader's analysis of the density", "program": "our DFT code", "known_error": "In our tests on over 100 crystals, our DFT code's and VASP's mean charges of an element differed by 0.01 e in the median, and by about 0.3 e at most, in perchlorates, where our DFT code's match a calculation with all the electrons."}, "notes": ["A Bader charge is not an oxidation state: in a salt it's usually smaller, and in an alloy it also counts how the atoms share the space.", "Our own script averages the atoms' charges, and gives any maximum of the density on a bond between two like atoms of a non-metal or metalloid to those atoms.", "Electrons between the atoms, as in an electride, count as an atom's unless the density has a maximum there.", "The values leave out spin–orbit coupling."], "values": {"mean_charges_e": {"Ca": 1.11, "Mg": -1.56, "Ir": -2.82}, "mean_basin_volumes_Å3": {"Ca": 21.0, "Mg": 63.9, "Ir": 49.0}, "electrons_outside_the_atoms_per_formula_unit": 0.74}, "structure": {"cell": {"a": 10.82}, "sites": [["Ca", "24e", 0.2497, 0, 0], ["Mg", "8c", 0.25, 0.25, 0.25], ["Ir", "4a", 0, 0, 0]], "relaxed_in": "r²SCAN", "starting_structure": "a calculated one from the Alexandria database"}, "ground_state": {"method": "r²SCAN", "program": "our DFT code", "energy_above_hull_meV_per_atom": 79, "magnetic_order": "none"}, "notes_on_the_results": {"notes": ["The density has maxima away from the nuclei, whose 0.74 electrons per formula unit belong to no atom.", "The basins leave out 4% of the cell, where the density is under 0.001 electrons per bohr³ or belongs to no atom."]}, "run_times": {"this_property": ["Our DFT code, r²SCAN single point with Bader charges (9 atoms, 7×7×7 k-mesh): 13 s on 4 vCPUs (Intel Xeon)."]}}